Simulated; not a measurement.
{"formula": "NdTb3S6", "space_group": "P2_1/m", "property": "Bader charges", "method": {"name": "r²SCAN, with Bader's analysis of the density", "program": "our DFT code", "known_error": "In our tests on ten compounds of lanthanides with 4f in the core, our DFT code's charge on the lanthanide was 0.03 to 0.08 e higher than VASP's, and no other element's differed by more."}, "notes": ["Sites are numbered by element in the order of the structure's list, and are given only where an element's atoms differ by 0.05 e or more.", "A Bader charge is not an oxidation state: in a salt it's usually smaller, and in an alloy it also counts how the atoms share the space.", "Our own script averages the atoms' charges, and gives any maximum of the density on a bond between two like atoms of a non-metal or metalloid to those atoms.", "The remaining notes are on the crystal's structure and ground state.", "Nd and Tb are calculated as trivalent, with their 4f electrons held in the core, so those moments and levels are left out. Their PAW files are pslibrary's, regenerated with an added f projector that was set by agreement with VASP.", "The gap in r²SCAN is typically 20 to 30% too narrow, by our tests."], "values": {"mean_charges_e": {"Nd": 1.98, "Tb": 1.97, "S": -1.31}, "charges_of_unlike_sites_e": {"S1": -1.31, "S2": -1.33, "S3": -1.29, "S4": -1.33, "S5": -1.29, "S6": -1.34}, "mean_basin_volumes_Å3": {"Nd": 18.9, "Tb": 16.2, "S": 28.7}}, "structure": {"cell": {"a": 11.104, "b": 4, "c": 11.389, "beta": 108.65}, "sites": [["Nd", "2e", 0.048, 0.25, 0.1934], ["Tb", "2e", 0.1615, 0.25, 0.5859], ["Tb", "2e", 0.4388, 0.25, 0.332], ["Tb", "2e", 0.6808, 0.25, 0.0028], ["S", "2e", 0.1162, 0.25, 0.9628], ["S", "2e", 0.3961, 0.25, 0.56], ["S", "2e", 0.4777, 0.25, 0.1116], ["S", "2e", 0.7379, 0.25, 0.7735], ["S", "2e", 0.8052, 0.25, 0.2513], ["S", "2e", 0.9179, 0.25, 0.5953]], "relaxed_in": "r²SCAN", "starting_structure": "a calculated one from the Alexandria database"}, "ground_state": {"method": "r²SCAN", "program": "our DFT code", "energy_above_hull_meV_per_atom": 0, "magnetic_order_without_4f_moments": "none"}, "run_times": {"this_property": ["Our DFT code, r²SCAN single point with Bader charges (20 atoms, 84 k-points): 17 s on 16 vCPUs (Intel Xeon)."]}}